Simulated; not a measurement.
{"series": "Kinks every 3.5 periods in the A step (close-packed, with a square microfacet) between the (111) terraces of fcc crystals", "what_changes": "the crystal", "about": "These values are gathered from the members' own records, and the series may have further members that aren't given here. A pair of members is compared in the methods that have both. The methods disagree on it if two put it in opposite orders, each by more than any stated margin, and it's otherwise too close to tell if one is within that margin. Signs are counted likewise. A percentage is null where the mean size is within the margin. Agreement between methods doesn't show that they're right.", "quantities": [{"quantity": "the kink's energy, in meV", "methods_and_checks": [{"for": ["Al"], "about": "Single points in VASP on PBEsol's structures, each stretched to the method's own bulk lattice, at 0 K and with no reconstruction. The slabs are about 24 Å thick, with 0.6 eV of smearing. The k-mesh is about 1.4 times as dense each way as our usual one. The method missed our check against ten measured kink energies: r²SCAN+rVV10 was within about 35% on Cu, Ag and Ni, up to 53% high on Pt, and far off on Pb. It was far off on TiN too, in a comparison that isn't like for like."}, {"for": ["Cu"], "about": "Single points in VASP on PBEsol's structures, each stretched to the method's own bulk lattice, at 0 K and with no reconstruction. The slabs are about 18 Å thick, with 0.3 eV of smearing. The k-mesh is about 1.4 times as dense each way as our usual one. The method missed our check against ten measured kink energies: r²SCAN+rVV10 was within about 35% on Cu, Ag and Ni, up to 53% high on Pt, and far off on Pb. It was far off on TiN too, in a comparison that isn't like for like."}, {"for": ["Ir", "Ni", "Rh"], "about": "Single points in VASP on PBEsol's structures, each stretched to the method's own bulk lattice, at 0 K and with no reconstruction. The slabs are about 12.5 Å thick, with 0.3 eV of smearing. The method missed our check against ten measured kink energies: r²SCAN+rVV10 was within about 35% on Cu, Ag and Ni, up to 53% high on Pt, and far off on Pb. It was far off on TiN too, in a comparison that isn't like for like."}, {"for": ["Pt"], "about": "Single points in VASP on PBEsol's structures, each stretched to the method's own bulk lattice, at 0 K and with no reconstruction. The slabs are about 18 Å thick, with 0.3 eV of smearing. The method missed our check against ten measured kink energies: r²SCAN+rVV10 was within about 35% on Cu, Ag and Ni, up to 53% high on Pt, and far off on Pb. It was far off on TiN too, in a comparison that isn't like for like."}, {"for": ["fcc Co"], "about": "Single points in VASP on PBEsol's structures, each stretched to the method's own bulk lattice, at 0 K and with no reconstruction. The slabs are about 12.5 Å thick, with 0.3 eV of smearing. The method missed our check against ten measured kink energies: r²SCAN+rVV10 was within about 35% on Cu, Ag and Ni, up to 53% high on Pt, and far off on Pb. It was far off on TiN too, in a comparison that isn't like for like. For cobalt, r²SCAN+rVV10 may be unreliable. Unlike PBEsol, RPBE and the LDA, it puts the fcc crystal below the hcp one in our runs, and its energies of steps on fcc Co(100) are 53 to 71% above PBEsol's."}], "members": [{"member": "Al", "note": "A numerical check moves PBEsol's 106 meV by 16 meV, so the values may be off by about as much.", "r²SCAN+rVV10": 97.0, "PBEsol": 106.0, "RPBE": 85.0, "LDA": 101.0}, {"member": "Cu", "r²SCAN+rVV10": 138.0, "PBEsol": 140.0, "RPBE": 113.0, "LDA": 153.0}, {"member": "Ir", "note": "A numerical check moves PBEsol's 291 meV by 32 meV, so the values may be off by about as much.", "r²SCAN+rVV10": 270.0, "PBEsol": 291.0, "RPBE": 229.0, "LDA": 303.0}, {"member": "Ni", "r²SCAN+rVV10": 175.0, "PBEsol": 188.0, "RPBE": 149.0, "LDA": 200.0}, {"member": "Pt", "r²SCAN+rVV10": 171.0, "PBEsol": 186.0, "RPBE": 132.0, "LDA": 198.0}, {"member": "Rh", "note": "A numerical check moves PBEsol's 225 meV by 28 meV, so the values may be off by about as much.", "r²SCAN+rVV10": 205.0, "PBEsol": 225.0, "RPBE": 172.0, "LDA": 240.0}, {"member": "fcc Co", "r²SCAN+rVV10": 203.0, "PBEsol": 182.0, "RPBE": 147.0, "LDA": 185.0}], "agreement": {"margin": 15.0, "all methods": {"on_each_member's_sign": {"agree": 7, "disagree": 0}, "on_each_pair's_order": {"agree": 17, "disagree": 0, "too_close_to_tell": 4}}, "PBEsol against r²SCAN+rVV10": {"on_each_member's_sign": {"agree": 7, "disagree": 0}, "on_each_pair's_order": {"agree": 17, "disagree": 0, "too_close_to_tell": 4}, "mean_difference": 8.43, "mean_absolute_difference_as_percent_of_the_mean_size": 8.0, "mean_absolute_difference_in_changes_between_members_as_percent_of_their_mean_size": 24.5}, "RPBE against r²SCAN+rVV10": {"on_each_member's_sign": {"agree": 7, "disagree": 0}, "on_each_pair's_order": {"agree": 17, "disagree": 0, "too_close_to_tell": 4}, "mean_difference": -33.1, "mean_absolute_difference_as_percent_of_the_mean_size": 18.4, "mean_absolute_difference_in_changes_between_members_as_percent_of_their_mean_size": 25.8}, "LDA against r²SCAN+rVV10": {"on_each_member's_sign": {"agree": 7, "disagree": 0}, "on_each_pair's_order": {"agree": 17, "disagree": 0, "too_close_to_tell": 4}, "mean_difference": 17.3, "mean_absolute_difference_as_percent_of_the_mean_size": 12.5, "mean_absolute_difference_in_changes_between_members_as_percent_of_their_mean_size": 33.4}}}]}